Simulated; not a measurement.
{"property": "migration barrier, by several methods", "host": "AlN", "host_structure": "wurtzite", "defect": "interstitial Zn", "charge": 2, "unpaired_electrons": 0, "definition": "The highest point of the lowest path that was found on which the guest can travel without end in at least one direction, counted from the defect's lowest form (a form is a relaxed local minimum), at a fixed charge and spin. As for diffusion in equilibrium, the path needn't pass through that form, though a guest that starts there has to get out of it first. The guest may take a host atom's site while that atom stays beside it (within 3.3 Å for the lowest form, unless the path has a lower one, and about 4.7 Å on the way, or 0.3 Å more in the larger cell). It leaves out the energy to form the defect, and any trapping at others. That path is r²SCAN's, for travel within the (0 0 1) plane. A rough first look in r²SCAN tried the charges +2 and 0. This one was taken as the lowest of those over part of the gap. It needn't be the stable one at a given Fermi level.", "in_every_method": "The structures are r²SCAN's, in fixed supercells on the host's r²SCAN lattice, and the other methods' values are at those. A method shares the doubts of those that it builds on. There is no zero-point, thermal or spin–orbit term, and the two functionals have no added dispersion term. The values are for supercells with no spin polarisation, and a state with opposite moments on two parts of the defect can be lower. A charged cell has a uniform background, and no correction, which would nearly cancel in a barrier.", "check_against_measurements": "Only the two functionals were set against measurements of anything like this defect. The search can miss a lower form or path, which no later method would mend, and a measured barrier can include trapping or be along a harder direction.", "methods": [{"method": "r²SCAN", "program": "dft", "how": "Plane-wave PAW DFT, on the host's r²SCAN lattice, with the supercell fixed and all atoms free. Forms were relaxed from many starts and joined by climbing-image elastic bands, in r²SCAN at 420 eV, in 96 sites with one mean-value k-point. The search then went on from its low forms and hops in 300 sites with the Γ point. In all it took 78 relaxations and 53 bands in r²SCAN. r²SCAN's barrier is from single points on the deciding structures, at 520 eV with one mean-value k-point. Those runs were made earlier, and aren't among the times below.", "known_error": "It missed 10 loosely measured barriers of interstitials, most in nitrides, by 0.43 eV on average (at worst 1.15 too low).", "barrier_eV": 0.79}, {"method": "HSE06", "program": "dft", "how": "r²SCAN's value, plus the change from r²SCAN to HSE06 in self-consistent single points, in 96 sites at 520 eV with one mean-value k-point.", "known_error": "With its own structures it did about as well as r²SCAN on those.", "barrier_eV": 0.84}, {"method": "RPA+ on r²SCAN's orbitals", "program": "dft", "how": "r²SCAN's value, plus the change from r²SCAN to exact exchange with random-phase correlation and a local short-range correction, evaluated once on r²SCAN's orbitals. That is for the whole cell of 96 sites at 500 eV, without the cores' correlation, at the one k-point (½, ½, 0).", "known_error": "It wasn't checked on this sort of defect, and was no nearer than r²SCAN to other guests' measured barriers. Another k-point moved its change by up to 0.24 eV in a test with a small gap, and by 0.03 or less in four others.", "barrier_eV": 0.9, "each_run_with_its_scf": ["7.6 minutes on 32 vCPUs, with 18 GiB", "8.2 minutes on 32 vCPUs, with 18 GiB"]}, {"method": "RPA+ on HSE06's orbitals", "program": "dft", "how": "HSE06's value, plus the change from HSE06 to exact exchange with random-phase correlation and a local short-range correction, evaluated once on HSE06's orbitals. That is for the whole cell of 96 sites at 500 eV, without the cores' correlation, at the one k-point (½, ½, 0).", "known_error": "It wasn't checked on this sort of defect, and was no nearer than r²SCAN to other guests' measured barriers. Other k-points moved its change by up to 0.05 eV in five hops in Si and Ge.", "barrier_eV": 0.91, "each_run_with_its_scf": ["11.9 minutes on 32 vCPUs, with 25 GiB", "10.1 minutes on 32 vCPUs, with 25 GiB"]}, {"method": "CCSD(T) embedded in RPA+", "program": "dft", "how": "The value in RPA+ on HSE06's orbitals, plus the change when coupled cluster with singles, doubles and perturbative triples replaces it for 50 electrons on and around 1 Zn, 5 N and 5 Al, in the same cell and at the same k-point. It keeps about 8 to 11 virtual natural orbitals for each occupied one, with an MP2 correction for more. The rest of the crystal stays in RPA+.", "known_error": "It wasn't checked on this sort of defect, and was no nearer than r²SCAN to other guests' measured barriers. A larger region or more virtual orbitals moved it by up to 0.03 eV in five simple closed-shell hops.", "barrier_eV": 0.94, "each_run_with_its_scf_and_rpa": ["24.1 minutes on 32 vCPUs, with 37 GiB", "23.8 minutes on 32 vCPUs, with 37 GiB"]}], "warnings_in_those_runs": {"correlation_precision": "With these settings, the correlated method runs partly below double precision."}, "structures": {"about": "r²SCAN's places in the smaller cell, in Å, of the atoms near the change, at the minimum and then at the saddle, where like atoms are paired by nearness. The saddle needn't lie beside the minimum, so the arrows needn't show a single hop, and an atom's periodic image may be nearer to the guest than the place that is shown. A star marks CCSD(T)'s region.", "unit_cell_ang": [[3.107, 0.0, 0.0], [-1.553, 2.69, 0.0], [0.0, 0.0, 4.978]], "supercell_ang": [[0.0, 0.0, 9.957], [0.0, 10.762, 0.0], [-9.32, 5.381, 0.0]], "atoms": ["Zn* 0.00 0.00 0.00 → 1.13 -0.09 -0.03", "N* 1.11 0.64 1.39 → 1.13 0.61 1.60", "N* 1.08 -1.14 -1.53 → 1.13 -1.12 -1.59", "N* -0.45 1.51 -1.52 → -0.46 1.57 -1.61", "Al* 1.24 0.71 -1.84 → 1.13 0.80 -2.04", "N* -1.91 0.65 0.98 → -1.95 0.66 1.01", "N* -0.39 -1.98 0.98 → -0.38 -2.01 1.02", "Al* 1.21 -1.20 1.79 → 1.13 -1.31 1.95", "Al* -2.11 0.67 -0.98 → -1.98 0.66 -0.90", "Al* -0.47 -2.17 -0.98 → -0.46 -2.08 -0.92", "Al* -0.44 1.64 1.80 → -0.48 1.58 1.73", "N 2.68 -2.04 1.03 → 2.63 -2.02 1.02", "Al 2.67 -2.03 -0.87 → 2.72 -2.08 -0.92", "N -1.99 -1.15 -1.48 → -1.98 -1.14 -1.47", "N 2.78 1.60 -1.60 → 2.72 1.57 -1.61", "Al -2.00 -1.16 1.62 → -1.97 -1.14 1.60", "Al 2.69 1.55 1.64 → 2.73 1.58 1.73"]}, "run_times": ["r²SCAN single point, in the DFT code, 2 runs (97 atoms): 8 to 9 s each on 16 vCPUs (AMD EPYC).", "HSE06 single point, in the DFT code, 2 runs (97 atoms): 30 to 34 s each on 16 vCPUs (AMD EPYC).", "RPA+ single point on r²SCAN's orbitals, in the DFT code, 2 runs (97 atoms): 458 to 492 s each on 32 vCPUs (AMD EPYC).", "RPA+ single point on HSE06's orbitals, in the DFT code, 2 runs (97 atoms): 604 to 715 s each on 32 vCPUs (AMD EPYC).", "CCSD(T) within RPA+ single point on HSE06's orbitals, in the DFT code, 2 runs (97 atoms): 1,431 to 1,448 s each on 32 vCPUs (AMD EPYC)."]}